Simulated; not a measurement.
{"formula": "Ba3In9Sn2", "space_group": "Immm", "property": "electric field gradients and quadrupole couplings", "method": {"name": "r²SCAN", "program": "dft", "known_error": "In our tests on 74 crystals, 83 quadrupole couplings of various elements lay typically 10% from the measured ones, and within 25% four times in five, though small ones can be far off."}, "notes": ["The gradients are for atoms at rest. Vzz is the tensor's principal value of largest size. A coupling is the size of eQVzz/h, for the isotope's tabulated quadrupole moment Q (Stone, IAEA, INDC(NDS)-0833, 2021). A site's number counts its element's sites in the structure's order.", "Spin–orbit coupling is left out, which can move the gradients at and beside In and Sn. In our tests it moved some heavy elements' by next to nothing, and Bi's in Bi₂Se₃ by over half.", "The remaining notes are on the crystal's structure and ground state.", "r²SCAN puts grey tin, the reference for Sn, about 0.1 eV per atom too far below white tin, the metal (against the real difference in Mehl et al., arXiv:2010.07168). So a metal's formation energy can be about 0.1 eV too high for each Sn atom, as our fit to measured intermetallics also finds, with a wide scatter. That changes its energy above the hull only where elemental Sn is a competing phase."], "caution": "Some of these results are doubtful; see the notes after them.", "structure": {"cell": {"a": 5.033, "b": 11.379, "c": 14.858}, "sites": [["Ba", "2a", 0, 0, 0], ["Ba", "4i", 0, 0, 0.3182], ["In", "2d", 0.5, 0, 0.5], ["In", "8l", 0, 0.2711, 0.147], ["In", "8l", 0, 0.3724, 0.3354], ["Sn", "4h", 0, 0.2173, 0.5]], "relaxed_in": "r²SCAN", "starting_structure": "a calculated one from the Alexandria database"}, "values": {"sites": {"Ba1": {"Vzz_1e21_V_per_m2": -2.45, "asymmetry": 0.26, "isotope": "137Ba", "quadrupole_coupling_size_MHz": 14.0, "highest_NQR_line_MHz": 7.06}, "Ba2": {"Vzz_1e21_V_per_m2": 2.62, "asymmetry": 0.77, "isotope": "137Ba", "quadrupole_coupling_size_MHz": 14.9, "highest_NQR_line_MHz": 8.17}, "In1": {"Vzz_1e21_V_per_m2": -9.1, "asymmetry": 0.07, "Vzz_axis": "along c", "isotope": "115In", "quadrupole_coupling_size_MHz": 170, "highest_NQR_line_MHz": 28.3}, "In2": {"Vzz_1e21_V_per_m2": -7.74, "asymmetry": 0.6, "Vzz_axis": "at 58° to its shortest bond (to In)", "isotope": "115In", "quadrupole_coupling_size_MHz": 144, "highest_NQR_line_MHz": 23.4}, "In3": {"Vzz_1e21_V_per_m2": 3.08, "asymmetry": 0.28, "Vzz_axis": "towards a neighbouring Sn", "isotope": "115In", "quadrupole_coupling_size_MHz": 57.4, "highest_NQR_line_MHz": 9.51}, "Sn": {"Vzz_1e21_V_per_m2": -12.8, "asymmetry": 0.32}}}, "ground_state": {"method": "r²SCAN", "program": "dft", "energy_above_hull_meV_per_atom": 55, "magnetic_order": "none"}, "notes_on_the_results": {"notes": ["At In3, a coarser mesh of k-points changes the gradient by 6%.", "By Löwdin's projections, In1's p orbital along the axis of Vzz holds 0.65 electrons, and the two across it 0.52 each on average; In2's p orbital along the axis of Vzz holds 0.72 electrons, and the two across it 0.60 each on average; In3's p orbital along the axis of Vzz holds 0.66 electrons, and the two across it 0.72 each on average. These counts move charge from anions to cations, so they compare only between sites with like neighbours, and to about 0.03 electron. In our tests an imbalance of under 0.2 electron followed the gradient poorly.", "At Ba1, Ba2 and Sn, a coarser mesh of k-points may change the gradient by up to a quarter, or by 0.04 × 10²¹ V/m² where it is small."]}, "run_times": {"this_property": ["r²SCAN single point with electric field gradients, 2 runs (14 atoms): 12 s (432 k-points) and 14 s (288 k-points) on 16 vCPUs (AMD EPYC).", "r²SCAN single point (14 atoms, 288 k-points): 27 s on 16 vCPUs (AMD EPYC).", "Together these used 14 vCPU-minutes."]}}